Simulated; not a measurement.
{"property": "adsorption energy beyond DFT", "adsorbate": "pyridine", "adsorbate_name": "pyridine", "adsorbate_formula": "C5H5N", "surface": "bare α-Al₂O₃(0001)", "series": ["Adsorption of aromatic rings on bare α-Al₂O₃(0001), changing the ring", "Adsorption of pyridine on bare oxides, changing the oxide", "Adsorption of pyridine on bare Al₂O₃, changing its form and face", "Adsorption of pyridine on α-Al₂O₃(0001), changing how the surface is ended"], "definition": "The energy of the slab with one adsorbate, less those of the relaxed clean slab and the free adsorbate, so that a negative one means binding. It has no zero-point, thermal or spin–orbit term.", "slab": "The slab was cut from the bulk crystal, with 4 Al–O₃–Al layers, of which the lowest is held. Its back is bare and relaxed. Its cell has 56 Al and 84 O, and one adsorbate on one side, which is 0.73 per nm².", "structures": "A value beyond DFT is from single points on r²SCAN+rVV10's lattice and structures, and not at its own minimum. The structure with the adsorbate is the lowest found in which it stays whole, from poses that learned potentials proposed. Its N is bonded to 1 Al of the surface.", "methods": {"RPA": "Exact exchange and the RPA's correlation on PBEsol's orbitals, with PAW, cutoffs of 570 eV for the orbitals and 200 eV for the response, and the DFT code's own corrections for that cutoff and for the mesh. It takes the whole slab, without spin, in a cell 24 Å high, with the Γ point, and the free adsorbate in a box. rSE adds renormalised single excitations.", "the functionals": "Plane-wave PAW DFT, with a dipole correction and Gaussian smearing of 0.01 eV, extrapolated to none. r²SCAN+rVV10 relaxed the slabs at a cutoff of 570 eV with the Γ point. rev-vdW-DF2, RPBE-D3, HSE06-D3 and ωB97M-V are self-consistent single points on those structures, at 510 eV (570 for ωB97M-V). D3 is the dftd3 library's, with zero damping for RPBE and Becke–Johnson damping for HSE06. The free adsorbate is in a box, at Γ, relaxed from a conformer that the learned potential OrbMol chose. The DFT code's cutoffs are the middle of a smooth edge, and its single points have its search for lower electronic states. The slab's runs have no spin, and that with the adsorbate was tested for a magnetic state."}, "known_errors": {"beyond DFT": "Against 25 measured energies of small molecules on bare MgO, TiO₂ and ZnO, RPA+rSE erred by 0.15 eV (24%) on average, nearly all by binding too strongly, which met our marks; RPA erred by 0.09 eV (15%) on average, which met our marks; r²SCAN+rVV10 erred by 0.12 eV (20%) in the same cases. In 76 adsorptions on covalent faces, mostly weak ones (with a median of 0.4 eV), correcting a cluster to CCSD(T) moved RPA+rSE by 0.03 eV (6%) on average, and the RPA alone lay 0.09 eV (17%) from the result. In tests of convergence alone, a finer mesh or a higher response cutoff moved the RPA by 0.01 eV (1%) on average.", "the functionals": "Against 25 measured energies of small molecules on bare MgO, TiO₂ and ZnO, r²SCAN+rVV10 passed our check. It missed them by 0.12 eV on average (20% of their mean), always binding too strongly, and changes between like cases by 0.08 eV (23%). The other methods' errors in the energies were 9% in rev-vdW-DF2, 17% in RPBE-D3, 24% in HSE06-D3 and 19% in ωB97M-V. In 76 adsorptions of molecules on silicon and, less often, its oxide and nitride, mostly weak ones, the mean differences from our values corrected to CCSD(T) were 8% (0.05 eV) for r²SCAN+rVV10, 10% for rev-vdW-DF2, 12% for ωB97M-V, 15% for RPBE-D3 and 17% for HSE06-D3. In 70 random cases, two searches that were at least as thorough as this one differed by over 0.05 eV in five (by up to 1.2 eV, or about 50%), and in a sixth only one of them found a minimum with the molecule whole. So a lower structure is missed in a few per cent or more. In 25 cases, 1.3 to 2 times the area moved the energy by 0.02 eV on average (1%), and 0.19 at most. In 27 cases on nine crystalline faces, a slab half as thick again moved it by 0.01 eV on average (1%) and 0.08 at most, but on rutile TiO₂(110) the thickness moved it by up to 0.3 eV (12%)."}, "adsorption_energy_eV": {"RPA+rSE": -2.0, "RPA": -1.89, "r²SCAN+rVV10": -2.03, "rev-vdW-DF2": -1.88, "RPBE-D3": -1.82, "HSE06-D3": -2.13, "ωB97M-V": -2.03}, "agreement": "All the methods agree on the sign.", "parts_of_RPA+rSE_eV": {"without_correlation": -1.3, "RPA_correlation": -0.59, "single_excitations": -0.11}, "structure": {"about": "In Å, from the slab's nearest atom, with z along the outward normal.", "cell_ang": [[12.576, 0.0, 0.0], [-6.288, 10.891, 0.0], [0.0, 0.0, 28.0]], "adsorbate": ["C 0.21 0.26 4.69", "C 0.64 1.32 3.89", "C 0.53 1.20 2.52", "N 0.03 0.10 1.95", "C -0.38 -0.93 2.71", "C -0.30 -0.88 4.09", "H 0.28 0.33 5.77", "H 1.04 2.22 4.32", "H 0.84 1.98 1.83", "H -0.77 -1.78 2.17", "H -0.64 -1.72 4.67"], "nearest_atoms_of_the_slab": ["Al 0.00 0.00 0.00", "O -0.26 1.63 -0.48", "O 2.29 2.04 -0.43", "O -1.27 -1.06 -0.46", "O 1.54 -0.58 -0.48", "O 0.68 4.07 -0.43", "O 0.62 -3.01 -0.43", "O -2.00 -3.69 -0.44", "Al 0.89 2.57 -1.59", "Al -0.89 -2.57 -1.31", "Al 3.60 3.11 -0.40", "O -2.90 0.96 -0.43", "Al -0.90 4.66 -0.38"]}, "run_times": ["the RPA on PBEsol's orbitals, in the DFT code (151 atoms): 77 s on one H200.", "the RPA on PBEsol's orbitals, in the DFT code (140 atoms): 72 s on one H100.", "the RPA on PBEsol's orbitals, for the free adsorbate, in the DFT code (11 atoms): 29 s on one H200."]}